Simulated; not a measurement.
{"formula": "Mg3MnNi2", "space_group": "Fd-3m", "property": "magnetic ground state among collinear orders", "method": {"name": "r²SCAN", "program": "dft", "known_error": "On metals of V to Ni other than oxides and halides in our tests, it told rightly whether a magnet has a net moment or is an antiferromagnet in 82 of 96, made strong magnets' net moments 14% too large on average, and gave moments to 13 of 22 that have no magnetic order. Its competing phases and elements may have used one too. Put on one zero, their energies agreed within 0.13 meV per atom in nine of ten, but about one magnetic run in fifty ended in another state."}, "notes": ["The moments are spins alone, and a site's is that within a sphere whose radius is about 0.4 of its atom's shortest bond.", "Moments that are too large can reverse the polarisation's sign, as they do in iron.", "In our tests r²SCAN made most magnetic metals' net moments too large, a few by over half. A weak moment can be several times too large, and even a large one may not be real."], "caution": "Some of these results are doubtful; see the notes after them.", "values": {"magnetic_order": "ferromagnetic", "kind_of_order_is_decided_in_this_method": false, "net_moment_μB_per_formula_unit": 3.89, "magnetisation_T": 0.48, "site_moments_μB": {"Mg": -0.05, "Mn": 3.39, "Ni": 0.4}, "spin_polarisation_at_fermi_level_percent": -15, "list_of_orders": [{"order": "parallel spins", "energy_meV_per_magnetic_atom": 0}, {"order": "spins opposed in 1/3 of the Mn–Mn pairs at 4.05 Å and 2/3 at 7.02 Å", "energy_meV_per_magnetic_atom": 6.0}, {"order": "spins opposed in 7/12 of the Mn–Mn pairs at 4.05 Å and half at 7.02 Å", "energy_meV_per_magnetic_atom": 25}, {"order": "spins opposed in 2/3 of the Mn–Mn pairs at 4.05 Å and 2/3 at 7.02 Å", "energy_meV_per_magnetic_atom": 29}]}, "structure": {"origin_choice": 2, "cell": {"a": 11.458}, "sites": [["Mg", "48f", 0.4255, 0.125, 0.125], ["Mn", "16c", 0, 0, 0], ["Ni", "32e", 0.2048, 0.2048, 0.2048]], "relaxed_in": "r²SCAN", "starting_structure": "a calculated one from the Materials Project"}, "ground_state": {"method": "r²SCAN", "program": "dft", "energy_above_hull_meV_per_atom": 0}, "notes_on_the_results": {"notes": ["By their coarse meshes of k-points, the list's energies can be several meV off.", "The polarisation is averaged over about 0.1 eV, and is negative since it favours the minority spin.", "The magnetic order is undecided, since the lowest states are too close to rank with confidence. One of them has opposed spins and no net moment, and the values are for another.", "This is the lowest state found from six collinear starts. The list's distances and energies, per Mn, are from rougher runs with fewer k-points, on the structure relaxed from parallel spins. With the two compared states relaxed and with the full k-points, the best other state lies 2.0 meV per Mn higher. The list leaves out further states, from +45 up."]}}